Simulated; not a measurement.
{"formula": "Ag2Al2GeO6", "space_group": "C2/m", "property": "band gap", "method": {"name": "HSE06, without phonons or spin–orbit coupling, but for the values that name the coupling", "program": "dft", "known_error": "In our tests on 80 compounds of Cu or Ag, HSE06 missed the measured gap by 0.35 eV on average, and was usually too narrow."}, "notes": ["HSE06's band edges were sought on its k-mesh, at points where the ground state's bands lie at or near their edges, and where its own levels pointed to a narrower gap. So a place that symmetry doesn't fix is usually taken from those bands, and is only rough.", "Coordinates of k are in the reciprocal axes of the conventional cell."], "caution": "The crystal's structure or ground state is in some doubt; see the notes after the results.", "structure": {"cell": {"a": 4.938, "b": 8.585, "c": 7.093, "beta": 119.51}, "sites": [["Ag", "4g", 0, 0.3329, 0], ["Al", "4h", 0, 0.3378, 0.5], ["Ge", "2c", 0, 0, 0.5], ["O", "4i", 0.2179, 0, 0.3482], ["O", "8j", 0.2762, 0.1683, 0.6581]], "relaxed_in": "r²SCAN", "starting_structure": "a calculated one from the Alexandria database"}, "values": {"band_gap_eV": 3.0, "gap_type": "indirect", "valence_top_at": "near k = (0.12, 0, 0.17)", "conduction_bottom_at": "Γ", "least_direct_gap_eV": 3.07, "least_direct_gap_at": "Γ", "band_gap_with_spin_orbit_eV": 2.99}, "ground_state": {"method": "r²SCAN", "program": "dft", "energy_above_hull_meV_per_atom": 50, "band_gap_eV": 1.97, "magnetic_order": "none"}, "notes_on_the_results": {"notes": ["The gap with spin–orbit coupling is HSE06's, less the 0.01 eV that the coupling takes from the gap in r²SCAN on this structure.", "The remaining notes are on the crystal's structure and ground state.", "The crystal's relaxation moved far from the starting structure."]}, "run_times": {"this_property": ["HSE06 single point with band energies (11 atoms, 80 k-points, bands at 2 k-points): 15 s on 16 vCPUs (AMD EPYC).", "r²SCAN+SOC single point with band energies (11 atoms, 80 k-points, with a search for the band edges over many further k-points): 11 s on 16 vCPUs (AMD EPYC).", "Together these used 6.9 vCPU-minutes.", "Of these, the runs added for a study of the band edges with spin–orbit coupling (methods run: r²SCAN+SOC) used 2.9 vCPU-minutes.", "A calculation may also rest on runs that weren't added for it."]}}